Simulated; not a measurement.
{"formula": "Pd2CuZn3Ga3", "space_group": "P-62m", "property": "orbital make-up of the electronic states", "method": {"name": "r²SCAN, with Löwdin's projections of the states", "program": "our DFT code", "known_error": "In our tests on 61 crystals, our DFT code and VASP agreed within 0.05 eV on a centre and 1 point on a share nine times in ten, but another choice of orbitals often changes a share by 10 to 60% of itself, and typically moves a centre by 0.1 eV, or by 0.3 for an early metal's d and 0.7 for a metal's p."}, "notes": ["Our DFT code projects the states on free atoms' orbitals, made orthogonal by Löwdin's method, and our own script averages over energy, so counts and shares are approximate.", "A shell's centre is the mean energy of the middle 80% of its filled states, over all its element's atoms, and its marks are the means around their 10% and 90% points. Its count includes its share of the bonds, so a formally empty shell has one too.", "In our tests against measurement (in arXiv:1505.05245 and arXiv:2007.11150), r²SCAN put the d states of Zn and Cd 1.6 to 3.2 eV too high.", "Energies are from the Fermi level, and states are counted down to −12 eV, or −17 for Zn 3d, Ga 4s and Ga 4p. A shell may have gaps between its marks, so its centre is a mean and needn't be a level. Weight in a distant band can pull a mark far out, and the centre too.", "Densities of states are of both spins, and are converged to about 5%, except beside narrow peaks and in dips. Those at the Fermi level are averaged over about 0.1 eV, so beside a steep edge they take in its tail.", "The rest of the states lies in shells that aren't named, such as most elements' outer s, or in no orbital, as between the atoms. Most metals' empty p shells aren't projected on, so their neighbours' counts and shares take in part of that weight."], "structure": {"cell": {"a": 7.189, "c": 2.9}, "sites": [["Pd", "2c", "1/3", "2/3", 0], ["Cu", "1b", 0, 0, 0.5], ["Zn", "3f", 0.2822, 0, 0], ["Ga", "3g", 0.6325, 0, 0.5]], "relaxed_in": "r²SCAN", "starting_structure": "a calculated one from the Alexandria database"}, "values": {"filled_shells": {"Pd 4d": {"electrons_per_atom": 9.4, "centre_eV": -3.67, "lower_mark_eV": -5.6, "upper_mark_eV": -2.1}, "Cu 3d": {"electrons_per_atom": 9.8, "centre_eV": -3.65, "lower_mark_eV": -4.7, "upper_mark_eV": -2.8}, "Zn 3d": {"electrons_per_atom": 10.0, "centre_eV": -7.76, "lower_mark_eV": -8.1, "upper_mark_eV": -7.2}, "Ga 4s": {"electrons_per_atom": 1.3, "centre_eV": -6.81, "lower_mark_eV": -10.0, "upper_mark_eV": -1.5}, "Ga 4p": {"electrons_per_atom": 2.7, "centre_eV": -4.04, "lower_mark_eV": -8.3, "upper_mark_eV": -0.7}}, "states_at_the_fermi_level_per_eV_per_atom": 0.23, "mean_states_per_eV_per_atom_in_ranges_from_the_fermi_level": {"−1.5 to 0 eV": 0.32, "−0.3 to 0 eV": 0.29, "0 to 0.3 eV": 0.19, "0 to 1.5 eV": 0.25}, "shares_at_the_fermi_level_percent": {"Ga 4p": 41, "Pd 4d": 17, "Ga 4s": 10, "Cu 3d": 2, "Zn 3d": 1, "the rest": 28}, "states_at_the_fermi_level_per_eV_per_atom_of_its_element": {"Pd 4d": 0.17, "Cu 3d": 0.047, "Zn 3d": 0.008, "Ga 4s": 0.069, "Ga 4p": 0.28}}, "ground_state": {"method": "r²SCAN", "program": "our DFT code", "energy_above_hull_meV_per_atom": 91, "magnetic_order": "none"}, "notes_on_the_results": {"notes": ["Within 1.5 eV of the Fermi level the density of states, per eV and atom and averaged over about 0.1 eV, is highest (0.36) at the lower end of that range. Within 1.5 eV of the Fermi level it is lowest (0.18) at +0.15 eV."]}, "run_times": {"this_property": ["Our DFT code, r²SCAN single point with density of states (9 atoms, 432 k-points, 2,783-point k-mesh for the density of states): 16 s on 16 vCPUs (AMD EPYC)."]}}